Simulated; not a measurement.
{"formula": "YB2C", "space_group": "Pbam", "property": "surface energy and work function", "of": {"face": "(2 0 1)", "termination": "B, with B at 0.27 Å and Y at 0.45 Å beneath it as cut"}, "method": {"name": "r²SCAN on a slab", "program": "dft", "known_error": "In our r²SCAN tests, work functions were 0.2 eV too low on average and up to 0.7 (37 faces of 16 crystals), and five elements' mean surface energies within 21% of measurement; compounds' are untested."}, "notes": ["The surface stress is rough: in our test on one face of a metal, it went from 0.8 to 1.9 N/m with the mesh and the thickness.", "The cut breaks 29.1 Y–B (2.65 to 2.78 Å), 11.6 Y–C (2.58 to 2.61 Å), 8.7 Y–Y (3.45 to 3.65 Å) and 5.8 B–B (1.74 Å) bonds per nm², for the two new faces together.", "The slab is bare and stoichiometric. A learned potential (PET-OMat) chose its cut and starting positions, from which r²SCAN relaxed it. A reconstruction may have been missed, and no other thickness was tried."], "values": {"surface_energy_J_per_m2": 1.68, "work_function_eV": 2.99, "tensile_surface_stress_averaged_over_directions_N_per_m": 0.4, "outer_atoms_move_out_from_slab_middle_A": {"B": -0.55}}, "structure": {"cell": {"a": 6.728, "b": 6.84, "c": 3.74}, "sites": [["Y", "4g", 0.1877, 0.1931, 0], ["B", "4h", 0.0971, 0.9056, 0.5], ["B", "4h", 0.152, 0.4672, 0.5], ["C", "4h", 0.0418, 0.6773, 0.5]], "relaxed_in": "r²SCAN", "starting_structure": "a calculated one from the Materials Cloud three-dimensional crystals database, as copied in the data set Massive Atomic Diversity", "slab": {"atoms": 80, "thickness_A": 12.5, "surface_cell": {"a": 6.84, "b": 10.06, "gamma": 90.0}}}, "ground_state": {"method": "r²SCAN", "program": "dft", "energy_above_hull_meV_per_atom": 0, "magnetic_order": "none"}, "run_times": {"this_property": ["The learned potential PET-OMat, first guess at the structure, which DFT may not use (16 atoms): 8 s on 4 vCPUs (AMD EPYC).", "The learned potential PET-OMat, screening and relaxations of candidate slabs, 4 runs (at most 112 atoms): from 53 s (1 face) to 3.7 min (13 faces) on 16 vCPUs (AMD EPYC), summing to 7.4 min.", "r²SCAN relaxation in a fixed cell, 3 runs (cell with vacuum): from 19 s (32 atoms, 60 k-points, 5 steps) to 67 s (80 atoms, 24 k-points, 7 steps) on 16 vCPUs (AMD EPYC), summing to 1.9 min.", "r²SCAN single point, 6 runs: from 13 s (16 atoms, 1,350 k-points) to 61 s (80 atoms, 48 k-points, cell with vacuum) on 16 vCPUs (AMD EPYC), summing to 2.6 min.", "Together these used 3.2 vCPU-hours.", "These runs were for 3 cuts of its faces together."]}}